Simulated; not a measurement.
{"formula": "AgZn2", "space_group": "Cmcm", "property": "relaxed structure and formation energy", "method": {"name": "r²SCAN", "program": "dft", "known_error": "On alloys and other crystals with few anions or none in our tests, it missed measured formation enthalpies by 0.05 eV per atom and volumes by 1.5% on average. Its competing phases and elements may have used any of our builds. Put on one zero, their energies agreed within 0.13 meV per atom in nine of ten, but about one magnetic run in fifty ended in another state."}, "notes": ["A learned potential took the relaxation's first steps, and DFT finished it. No distortion of lower symmetry was looked for, except any that an order of spins or orbitals brings, so the crystal may be unstable against one.", "The hull is built from a list of measured and predicted phases of these elements, in the same method. Most of those were relaxed by a learned potential and then loosely by DFT, which in a few left the potential's cell as it was.", "In our tests the cohesive energies of 22 transition metals missed by 0.4 eV per atom on average, and a compound carries its elements' errors in proportion.", "The states at the Fermi level are averaged over about 0.1 eV.", "The formation energy is relative to fcc Ag and hcp Zn."], "structure": {"cell": {"a": 8.569, "b": 4.776, "c": 4.416}, "sites": [["Ag", "4c", 0, 0.1896, 0.25], ["Zn", "8g", 0.1739, 0.6707, 0.25]], "relaxed_in": "r²SCAN", "before_relaxation": {"source": "a calculated one from the Alexandria database", "space_group": "Cmcm", "cell": {"a": 8.57, "b": 4.909, "c": 4.481}, "sites": [["Ag", "4c", 0, 0.1885, 0.25], ["Zn", "8g", 0.1722, 0.6694, 0.25]]}}, "values": {"formation_energy_eV_per_atom": -0.039, "energy_above_hull_meV_per_atom": 9, "cohesive_energy_eV_per_atom": 1.98, "band_gap_eV": 0.0, "states_at_fermi_level_per_eV_per_atom": 0.23, "unenhanced_sommerfeld_coefficient_mJ_per_K2_per_mol_of_atoms": 0.54, "density_g_per_cm3": 8.77, "volume_Å3_per_atom": 15.06, "magnetic_order": "none", "dimensions_of_bonding": 3, "is_polar": false, "nearest_neighbours_Å": {"Zn–Zn": 2.67, "Ag–Zn": 2.74}, "neighbours": {"Ag": "10 Zn at 2.74 to 2.89 Å and 2 Ag at 2.86 Å [anticuboctahedron]", "Zn": "7 Zn at 2.67 to 2.98 Å and 5 Ag at 2.74 to 2.89 Å [anticuboctahedron]"}, "lowest_mixture_of_other_formulas": [{"formula": "Ag6Zn7", "space_group": "R-3m", "share_of_atoms": 0.565, "formation_energy_eV_per_atom": -0.052, "structure_is_from": "Alexandria"}, {"formula": "AgZn5", "space_group": "P-62m", "share_of_atoms": 0.435, "formation_energy_eV_per_atom": -0.032, "structure_is_from": "OQMD"}], "energy_above_that_mixture_meV_per_atom": 4}, "notes_on_the_results": {"notes": ["The crystal lies 9 meV per atom above another structure of this formula, one built by analogy with a form of AgBe₂, in space group Fd-3m. That structure has a formation energy of −0.048 eV per atom and 15.0 Å³ per atom, and is listed with 6 atoms in its primitive cell. On its own mesh of k-points, that structure's gap is zero in r²SCAN.", "The relaxed crystal is itself among the listed phases, one built by analogy with a form of Mg₂Ag.", "No lower state came from starting with parallel spins."]}, "run_times": {"relaxation_and_ground_state": ["The learned potential PET-MAD, first guess at the structure, which DFT may not use (6 atoms): 15 s on 4 vCPUs (AMD EPYC).", "r²SCAN single point, 5 runs (6 atoms): from 5 s (96 k-points, spin-polarised) to 27 s (1,024 k-points) on 4 vCPUs, summing to 61 s.", "r²SCAN relaxation (6 atoms, 448 k-points, 9 steps): 25 s on 4 vCPUs (AMD EPYC).", "r²SCAN relaxation (6 atoms, 1,024 k-points, 5 steps): 12 s on 16 vCPUs (AMD EPYC).", "r²SCAN single point with band energies (6 atoms, 504 k-points, bands at 370 k-points): 8 s on 16 vCPUs (AMD EPYC).", "Together these used 12 vCPU-minutes."]}}